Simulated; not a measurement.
{"formula": "CuB2S4O16", "space_group": "P-1", "property": "relaxed structure and formation energy", "method": {"name": "r²SCAN", "program": "dft", "known_error": "On oxides and halides in our tests, it missed measured formation enthalpies by 0.07 eV per atom and volumes by 1% on average. Its competing phases and elements may have used any of our builds. Put on one zero, their energies agreed within 0.13 meV per atom in nine of ten, but about one magnetic run in fifty ended in another state."}, "notes": ["A learned potential took the relaxation's first steps, and DFT finished it. No distortion of lower symmetry was looked for, except any that an order of spins or orbitals brings, so the crystal may be unstable against one.", "The hull is built from a list of measured and predicted phases of these elements, in the same method. Most of those were relaxed by a learned potential and then loosely by DFT, which in a few left the potential's cell as it was.", "In our tests the cohesive energies of 22 transition metals missed by 0.4 eV per atom on average, and a compound carries its elements' errors in proportion.", "A label such as S1 counts that element's sites, in the structure's order.", "r²SCAN can choose the wrong magnetic order, or give one to a crystal that really has none."], "caution": "Some of these results are doubtful; see the notes after them.", "structure": {"cell": {"a": 5.305, "b": 7.218, "c": 7.93, "alpha": 73.13, "beta": 70.89, "gamma": 85.53}, "sites": [["Cu", "1a", 0, 0, 0], ["B", "2i", 0.0976, 0.2751, 0.4642], ["S", "2i", 0.092, 0.42, 0.7502], ["S", "2i", 0.2818, 0.9918, 0.2947], ["O", "2i", 0.091, 0.072, 0.1966], ["O", "2i", 0.0826, 0.7351, 0.1049], ["O", "2i", 0.1062, 0.4221, 0.2917], ["O", "2i", 0.1802, 0.7944, 0.4338], ["O", "2i", 0.2139, 0.3558, 0.5725], ["O", "2i", 0.2817, 0.1201, 0.4176], ["O", "2i", 0.3003, 0.4877, 0.7926], ["O", "2i", 0.4516, 0.0328, 0.8121]], "relaxed_in": "r²SCAN", "before_relaxation": {"source": "a measured one from the Crystallography Open Database", "space_group": "P-1", "cell": {"a": 5.292, "b": 7.359, "c": 8.035, "alpha": 73.48, "beta": 71.05, "gamma": 86.13}, "sites": [["Cu", "1a", 0, 0, 0], ["B", "2i", 0.1114, 0.2771, 0.4614], ["S", "2i", 0.0874, 0.4207, 0.7559], ["S", "2i", 0.2871, 0.9919, 0.2931], ["O", "2i", 0.086, 0.0783, 0.1944], ["O", "2i", 0.1036, 0.741, 0.1045], ["O", "2i", 0.1165, 0.4178, 0.2883], ["O", "2i", 0.1712, 0.7943, 0.4412], ["O", "2i", 0.2233, 0.3612, 0.5691], ["O", "2i", 0.3001, 0.126, 0.416], ["O", "2i", 0.2998, 0.4852, 0.8093], ["O", "2i", 0.4375, 0.0419, 0.815]]}}, "values": {"formation_energy_eV_per_atom": -1.516, "energy_above_hull_meV_per_atom": 0, "cohesive_energy_eV_per_atom": 4.71, "band_gap_eV": 1.71, "gap_is_direct": true, "least_direct_gap_eV": 1.71, "density_g_per_cm3": 2.84, "volume_Å3_per_atom": 11.94, "magnetic_order": "ferromagnetic", "kind_of_order_is_decided_in_this_method": false, "net_moment_μB_per_formula_unit": 1.0, "dimensions_of_bonding": 3, "is_polar": false, "nearest_neighbours_Å": {"S–O": 1.41, "B–O": 1.46, "Cu–O": 1.93}, "neighbours": {"Cu": "6 O (2 at 1.93, 2 at 1.98 and 2 at 2.36 Å) [CuO₆ octahedron, uneven bonds, angles 86 to 94°]", "B": "4 O (1 at 1.46, 2 at 1.47 and 1 at 1.48 Å)", "S1 and S2": "4 O at 1.41 to 1.53 Å", "O1 and O2": "1 S at 1.46 to 1.47 Å and 1 Cu at 1.93 to 1.98 Å (S–O–Cu 129 to 131°)", "O3, O4, O5 and O6": "1 B at 1.46 to 1.48 Å and 1 S at 1.53 Å (B–O–S 129 to 133°)", "O7": "1 S at 1.41 Å", "O8": "1 S at 1.42 Å and 1 Cu at 2.36 Å (S–O–Cu 167°)"}, "lowest_mixture_of_other_formulas": [{"formula": "B2S2O9", "space_group": "C2", "share_of_atoms": 0.565, "formation_energy_eV_per_atom": -1.733, "structure_is_from": "the Materials Project"}, {"formula": "CuS2O7", "space_group": "P-1", "share_of_atoms": 0.435, "formation_energy_eV_per_atom": -1.213, "structure_is_by_analogy": true}], "energy_above_that_mixture_meV_per_atom": -9}, "measured": ["The calculation began from the structure of COD 7709385 (doi:10.1039/d1dt04090a).", "Measured: volume 11.75 Å³/atom (300 K, diffraction)."], "notes_on_the_results": {"notes": ["The lowest orders that were compared lie within 1 meV per magnetic atom of each other, so in this method the crystal would order only below about 10 K, if at all, unless other pairs of spins couple more strongly.", "Through its 6 O, Cu shares corners with 6 S. Through its 4 O, B shares corners with 4 S. Through its 4 O, S1 shares corners with 1 Cu and 2 B. Through its 4 O, S2 shares corners with 2 Cu and 2 B.", "The formation energy is relative to fcc Cu, α-rhombohedral B, orthorhombic S₈ and O₂ molecules.", "Another structure of this formula, in space group P2_1/c, lies 3 meV per atom above the crystal, which counts as a tie, and its volume is about 3% smaller.", "The magnetic order is undecided, since the lowest states are too close to rank with confidence.", "The band gap is direct, at the zone-boundary point k = (0.5, 0, 0.5). Both edges of the gap belong to the minority spin. Here k is in the reciprocal axes of the conventional cell.", "Without a U, the gap in r²SCAN of a compound with moments on an open d shell can be several times too narrow."]}, "run_times": {"relaxation_and_ground_state": ["The learned potential PET-MAD, first guess at the structure, which DFT may not use (23 atoms): 15 s on 4 vCPUs (AMD EPYC).", "r²SCAN single point, 15 runs (spin-polarised): from 8 s (23 atoms, 48 k-points, light settings) to 61 s (46 atoms, 84 k-points) on 16 vCPUs (AMD EPYC), summing to 4.1 min.", "r²SCAN single point (23 atoms, 45 k-points, light settings): 7 s on 4 vCPUs (AMD EPYC).", "r²SCAN relaxation (23 atoms, 45 k-points, spin-polarised, 9 steps): 26 s on 16 vCPUs (AMD EPYC).", "r²SCAN single point with band energies, 3 runs (23 atoms, 168 k-points, spin-polarised): from 21 s (bands at 59 k-points) to 48 s (bands at 155 k-points) on 16 vCPUs (AMD EPYC), summing to 97 s.", "Together these used 99 vCPU-minutes."]}}